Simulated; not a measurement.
{"formula": "In2Ta3Cl9", "space_group": "C2/m", "property": "large polarons", "method": {"name": "r²SCAN+rVV10, by Fröhlich's model and Feynman's solution of it, from the band masses, the Born charges and the vibrations at Γ, with the response to a field in r²SCAN", "program": "dft", "known_error": "In our tests on six simple semiconductors and halides, the electrons' coupling lay within 20% of the value that follows from measurements in five (listed by Devreese, arXiv:cond-mat/0004497) and was half of it in CuCl (whose measured phonon we took from memory), and holes, edges of d or f bands and compounds of Pb, Bi or Po weren't tested."}, "notes": ["Spin–orbit coupling is left out. Where an edge is made of the levels of In or Ta, other than s levels, it can change that carrier's mass severalfold, and the other values change with the mass.", "Masses are in electron masses, at the polar phonons' energy from each band edge, and α is the Fröhlich coupling. The model leaves out short-range forces, which can trap a carrier whatever its α.", "Here k is in the reciprocal vectors of the cell that is given.", "The remaining notes are on the crystal's structure and ground state.", "The gap of a halide in r²SCAN+rVV10 is typically 25 to 35% too narrow, by our tests.", "With spin–orbit coupling a gap in r²SCAN+rVV10 is usually too narrow, so it needn't be nearer the real one than the gap without."], "caution": "Some of these results are doubtful; see the notes after them.", "values": {"electron_frohlich_coupling": 3.94, "electron_polaron_binding_meV": 68, "electron_polaron_mass_m_e": 4.1, "hole_frohlich_coupling": 3.56, "hole_polaron_binding_meV": 61, "hole_polaron_mass_m_e": 2.8, "mean_longitudinal_polar_phonon_meV": 16}, "structure": {"cell": {"a": 11.067, "b": 14.834, "c": 9.483, "beta": 117.2}, "sites": [["In", "8j", 0.1007, 0.1477, 0.34], ["Ta", "4i", 0.3992, 0, 0.1345], ["Ta", "8j", 0.1274, 0.4035, 0.1417], ["Cl", "4g", 0, 0.2686, 0], ["Cl", "4i", 0.1908, 0, 0.6609], ["Cl", "4i", 0.2698, 0, 0.3022], ["Cl", "8j", 0.033, 0.3838, 0.3294], ["Cl", "8j", 0.2096, 0.2218, 0.6745], ["Cl", "8j", 0.2288, 0.1163, 0.9908]], "relaxed_in": "r²SCAN+rVV10", "starting_structure": "a calculated one from the Materials Project"}, "ground_state": {"method": "r²SCAN+rVV10", "program": "dft", "energy_above_hull_meV_per_atom": 0, "magnetic_order": "none"}, "notes_on_the_results": {"notes": ["ε∞ is 5.04 and ε₀ is 10.7, and 1/ε∞ − 1/ε₀, as a mean over directions, is 0.105. The longitudinal polar modes that screen most lie between 8 and 40 meV. One mean stands for them only roughly.", "Electrons, at a point near k = (0.55, 0, 0.23): the conductivity mass is 1.6, and α uses ⟨√m⟩² = 1.5. Summed over the polar modes, α is 3.94, and with a mean phonon of 16 meV the length √(ħ/2mω) is 12.4 Å. The polaron is bound by 67.6 meV, and its mass is 4.1. At 0.28 Å⁻¹ from this edge the band is still within 0.05 eV of it, where even the heaviest fitted mass would put it 0.18 eV away. So the band is flatter along that way than the model takes it to be, or has another valley there, and these carriers' values are rough.", "Holes, at Γ: the conductivity mass is 1.2, and α uses ⟨√m⟩² = 1.2. Summed over the polar modes, α is 3.56, and with a mean phonon of 16 meV the length √(ħ/2mω) is 13.7 Å. The polaron is bound by 61.0 meV, and its mass is 2.8.", "With so narrow a calculated gap, ε∞ and a light band's mass can be far off, and the polarons' values with them."]}, "run_times": {"this_property": ["r²SCAN+rVV10 finite-difference Γ-point phonons with their ground state (28 atoms, 36 k-points): 14 min on 16 vCPUs (Intel Xeon).", "r²SCAN DFPT permittivity and Born charges with their ground state (28 atoms, 36 k-points, further k-points of its own for the field's response): 64 s on 16 vCPUs (Intel Xeon).", "r²SCAN+rVV10 single point with band energies, 4 runs (28 atoms, 16 k-points): from 18 s (bands at 10 k-points) to 1.7 min (bands at 196 k-points) on 16 vCPUs (Intel Xeon), summing to 3.1 min.", "Together these used 4.9 vCPU-hours."]}}